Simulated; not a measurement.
{"formula": "BaRhIrGa2", "space_group": "P4/nmm", "property": "plasma frequency and Fermi velocity", "method": {"name": "r²SCAN", "program": "The DFT code and BoltzTraP2 26.3.1", "known_error": "In our tests on 28 metals, its plasma frequencies missed the measured ones by 13% in the median and were mostly too high, most of all in the magnets Fe and FeSn, at 1.7 and 2.6 times the measured."}, "notes": ["BoltzTraP2 interpolated the bands from 252 irreducible k-points. The sums over the Fermi surface are at 300 K, without spin–orbit coupling. The plasma frequency is Drude's, unscreened. All electrons are taken to have one mean free path λ, which isn't calculated. Correlations that make electrons heavier are left out."], "values": {"plasma_frequency_eV": 3.46, "rms_fermi_velocity_1e5_m_per_s": 4.69, "resistivity_times_mean_free_path_1e-16_ohm_m2": 20.2, "lowest_plasma_frequency_eV": 2.57, "highest_plasma_frequency_eV": 3.83, "resistivity_times_mean_free_path_along_best_axis_1e-16_ohm_m2": 16.3, "resistivity_times_mean_free_path_along_worst_axis_1e-16_ohm_m2": 38.5}, "structure": {"origin_choice": 2, "cell": {"a": 4.429, "c": 10.251}, "sites": [["Ba", "2c", 0.25, 0.25, 0.2414], ["Rh", "2a", 0.75, 0.25, 0], ["Ir", "2c", 0.25, 0.25, 0.623], ["Ga", "2b", 0.75, 0.25, 0.5], ["Ga", "2c", 0.25, 0.25, 0.8829]], "relaxed_in": "r²SCAN", "starting_structure": "a calculated one from the Open Quantum Materials Database"}, "ground_state": {"method": "r²SCAN", "program": "dft", "energy_above_hull_meV_per_atom": 97, "magnetic_order": "none"}, "notes_on_the_results": {"notes": ["The plasma frequency is 3.83 eV in the ab plane and 2.57 along c, with a root mean square of 3.46. On their own k-mesh, these sums have 0.42 states per eV and atom at the Fermi level.", "The resistivity times λ is 16.3 × 10⁻¹⁶ Ω m² in the ab plane and 38.5 along c, with a harmonic mean of 20.2."]}, "run_times": {"this_property": ["r²SCAN single point with band energies (10 atoms, 256 k-points, bands at 50 k-points): 29 s on 4 vCPUs (AMD EPYC).", "r²SCAN single point with band energies, 4 runs (10 atoms, 256 k-points): from 7 s (bands at 252 k-points) to 21 s (bands at 320 k-points) on 16 vCPUs, summing to 46 s.", "BoltzTraP2, band interpolation and Boltzmann transport, 3 runs (10 atoms, 8 bands): from 3 s (50 irreducible k-points) to 3 s (252 irreducible k-points) on 4 vCPUs (AMD EPYC), summing to 9 s.", "Together these used 15 vCPU-minutes."]}}